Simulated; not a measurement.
{"material": "amorphous SiO₂/largely crystalline HfO₂ with an oxide layer of 50% Ge and 50% Ho", "family": "dipole layers between amorphous silica and largely crystalline hafnia", "design": {"dopant": "Ho", "codopant": "Ge", "share": 50}, "added_cations_1e14_per_cm2": {"Ge": 3.63, "Ho": 3.63}, "method": "Learned potentials made this structure. NEP89 quenched the two films, and PET-MAD relaxed them, and then, with every mass set to 25 u, melted the middle of the stack at 5000 K, held it at 3200 K for 4.5 ps, cooled it to 1400 K in 9 ps and then to 100 K, and relaxed it. r²SCAN in our DFT code at 500 eV (PAW, Γ point, dipole correction) then relaxed it for up to 12 steps, towards 0.12 eV/Å. Atoms tagged 0 stayed where the potentials put them, and those tagged 2 moved as one body. The undoped stacks' and crystalline oxides' values were calculated beforehand in our DFT code, with the same PAW files. A threshold shift is the vacuum step of a blank, which is the same stack with a layer of HfO₂, less this stack's. The learned potential is poor for open 4f shells, so it melted Y in place of Ho, and only the DFT relaxation tells the two apart. There Ho is trivalent, with its 4f electrons held in the core, so their levels are left out of the gap.", "check_against_measurements": "This method missed its check: for six elements, differences between mean shifts were 0.32 V off, where 0.25 was allowed and predicting no change gives 0.44. That supports a large change's direction, and not its size. The other quantities are unchecked. No measured shift was compared for Ge. No measured shift was compared for Ho.", "limits": "There is no silicon channel, gate metal or fixed charge, and the layer was put at the interface by hand. The potentials have no explicit long-range electrostatics. PET-MAD's energies favour large dipoles more than r²SCAN's do, so it probably exaggerates differences between layers. The slab's free faces can set its gap. The melt's height is fixed by an assumed volume for each oxide, which the added thickness mostly repeats.", "note": "This is one small glass. Its step scatters from glass to glass by 0.6 to 1.2 V, depending on the layer, so only the mean of many is a prediction. A state's shares are as our DFT code divides it among the atoms, and another division would give other shares.", "caution": "Some of these results are doubtful; see the notes after them.", "zero_of_the_shifts": "The blank only adds HfO₂ to HfO₂, which should shift nothing, yet its vacuum step lies 0.26 ± 0.05 V from that of the stack with no layer, for an unknown cause. So the zero of these shifts is unsure by about that much, and those from the blank were mostly more negative than the measured ones. This layer's mean shift is negative from the blank and positive from the stack with no layer, so the calculation doesn't show which way it moves a threshold.", "threshold_shift_of_all_cells_V": {"mean": -0.225, "standard_error": 0.069, "cells": 126, "mean_from_the_stack_with_no_layer": 0.033}, "r2SCAN": {"vacuum_step_hafnia_less_silica_eV": -0.069, "slab_gap_eV": 3.158, "highest_filled_state_shares": {"O": 0.95, "Si": 0.01, "Hf": 0.03, "Ge": 0.0, "Ho": 0.0}, "lowest_empty_state_shares": {"O": 0.56, "Si": 0.43, "Hf": 0.0, "Ge": 0.0, "Ho": 0.01}, "threshold_shift_V": -0.705, "largest_force_left_eV_per_angstrom": 0.212, "dopants": {"Ge": {"effective_coordination_number": 4.09, "oxygen_bond_angstrom": 1.776, "share_of_its_oxygens_on_Si": 0.06, "share_of_its_oxygens_on_Hf": 0.75}, "Ho": {"effective_coordination_number": 4.65, "oxygen_bond_angstrom": 2.205, "share_of_its_oxygens_on_Si": 0.32, "share_of_its_oxygens_on_Hf": 0.58}}, "Si_O_Si_bridges": 44, "oxygens_on_one_Si": 7, "O_O_bonds": 0}, "structure_from_the_learned_potentials": {"cell_angstrom": [10.5, 10.5, 29.0], "elements": "O O O O O O Si O O O O Si O Si O O O O O O Si Si O O O Si O O Si Si O O Si O O O Si Si O O O Si O Si O Si O O O O O Si Si Si O O Si Si O Si O Si O Si O O O Si O O O Si O O O Hf O O O Hf Hf Hf O O O Hf Hf O O O O O O O O O O O Hf O O Hf O Hf O Hf O O Hf Hf O O Hf O O Hf Hf Hf O O O O O Hf Hf Hf O O O O O O Hf O O O Hf Hf O O Hf Hf O O O Ge Ho O O Ho O O O O Ho O O Ge O O O O Ge Ho Ge O", "tags": "1000110101101101010001000110101111010011010010111001100011011011001000101211222212112122121222211111122121122121211221122221211112122112111222121111111111111111111111", "positions_angstrom": [[7.659, 4.804, 16.807], [0.661, 9.747, 8.047], [6.392, 0.08, 5.783], [7.056, 6.276, 7.672], [9.442, 1.722, 11.814], [6.566, 4.348, 9.458], [3.548, 4.322, 8.294], [9.839, 2.793, 14.316], [1.014, 5.761, 5.425], [1.44, 9.974, 10.751], [5.965, 7.579, 12.87], [2.032, 4.522, 5.724], [2.62, 5.588, 11.939], [6.589, 9.5, 9.892], [0.21, 8.219, 5.929], [8.768, 2.134, 9.339], [8.786, 9.761, 6.772], [3.641, 5.225, 9.613], [6.623, 9.384, 8.197], [3.448, 2.837, 8.942], [7.683, 5.137, 8.603], [4.837, 10.313, 12.302], [4.848, 4.446, 7.325], [6.923, 8.059, 5.847], [3.56, 4.6, 5.072], [10.217, 6.381, 9.405], [4.986, 4.165, 11.656], [0.083, 6.417, 7.836], [1.645, 10.09, 9.258], [8.781, 2.547, 7.797], [6.821, 7.968, 10.369], [2.666, 3.187, 11.239], [2.778, 2.359, 12.63], [3.933, 9.153, 13.012], [0.452, 0.403, 5.669], [0.367, 4.055, 12.426], [10.4, 6.648, 6.226], [6.131, 1.59, 6.35], [0.724, 5.319, 10.114], [8.499, 7.577, 12.254], [1.228, 3.154, 5.275], [1.037, 5.346, 11.693], [7.602, 1.926, 6.909], [0.953, 1.858, 6.236], [10.315, 7.75, 10.271], [5.069, 4.354, 5.718], [8.73, 5.824, 9.605], [5.24, 10.025, 10.715], [7.137, 2.713, 11.353], [2.431, 1.623, 6.845], [10.278, 2.245, 7.29], [10.371, 2.524, 12.855], [8.205, 1.62, 10.769], [3.51, 1.493, 8.037], [5.62, 2.829, 5.398], [5.017, 1.381, 7.503], [7.034, 7.158, 11.802], [6.504, 4.183, 11.084], [8.871, 6.285, 5.74], [3.538, 4.558, 11.098], [1.285, 1.656, 12.871], [7.275, 6.494, 6.081], [7.132, 5.524, 11.676], [10.012, 7.865, 11.925], [2.263, 4.556, 7.335], [8.531, 4.134, 7.665], [7.695, 0.111, 10.425], [10.399, 9.663, 6.602], [6.222, 5.468, 5.326], [3.064, 0.186, 8.846], [10.446, 9.157, 12.665], [7.186, 9.444, 6.662], [2.119, 1.048, 18.317], [4.052, 10.235, 23.916], [7.208, 3.794, 19.594], [9.417, 8.18, 19.813], [9.289, 2.589, 21.914], [7.549, 7.795, 23.87], [7.554, 10.238, 23.919], [5.8, 3.836, 23.498], [5.73, 2.381, 19.795], [7.551, 1.178, 22.394], [8.939, 5.798, 14.557], [7.562, 1.303, 20.221], [4.05, 2.542, 23.866], [2.361, 7.936, 19.8], [4.055, 6.423, 22.393], [9.302, 0.059, 22.105], [9.29, 6.903, 18.236], [4.049, 4.986, 23.924], [0.436, 1.605, 20.116], [2.295, 2.582, 21.913], [0.555, 4.982, 23.928], [9.297, 7.836, 21.913], [5.804, 0.06, 22.101], [9.588, 4.52, 19.199], [1.731, 9.058, 17.93], [8.835, 1.892, 17.996], [2.413, 2.51, 19.752], [0.556, 6.748, 20.211], [6.534, 4.373, 14.519], [5.804, 9.088, 23.491], [5.797, 2.586, 21.91], [4.9, 7.8, 14.591], [7.55, 4.987, 23.928], [9.1, 2.708, 19.767], [5.154, 9.839, 15.468], [0.545, 2.54, 23.869], [9.299, 3.837, 23.503], [5.864, 8.016, 19.66], [5.803, 5.307, 22.109], [4.02, 1.328, 20.327], [7.552, 6.426, 22.398], [2.366, 6.593, 18.286], [3.992, 6.622, 20.308], [2.305, 9.084, 23.491], [0.555, 6.42, 22.396], [4.576, 4.121, 14.94], [3.62, 8.086, 16.325], [2.311, 7.832, 21.906], [7.544, 2.544, 23.871], [4.059, 7.793, 23.864], [9.303, 5.31, 22.116], [3.929, 5.339, 18.517], [4.051, 1.174, 22.391], [0.515, 5.566, 18.088], [7.543, 0.851, 15.89], [7.642, 6.744, 20.311], [1.878, 4.179, 18.853], [0.56, 7.791, 23.863], [5.809, 6.303, 18.498], [2.303, 5.304, 22.106], [9.302, 9.089, 23.496], [9.62, 9.917, 18.383], [0.763, 9.346, 20.2], [0.553, 10.231, 23.922], [7.756, 5.515, 18.683], [7.561, 0.112, 18.292], [4.078, 6.023, 14.446], [2.3, 0.056, 22.102], [0.55, 1.172, 22.396], [2.301, 3.836, 23.499], [5.814, 1.226, 18.185], [5.804, 7.835, 21.906], [6.183, 9.132, 17.942], [1.873, 8.216, 16.316], [8.584, 2.882, 16.084], [3.688, 1.042, 12.369], [5.115, 2.13, 15.128], [0.364, 5.182, 14.744], [4.068, 9.028, 19.473], [6.14, 0.316, 13.137], [10.481, 4.292, 16.629], [4.152, 4.436, 16.809], [4.226, 10.059, 17.499], [1.531, 9.417, 15.135], [7.638, 9.205, 19.869], [7.382, 5.718, 15.26], [6.517, 7.162, 15.579], [3.006, 3.352, 13.846], [4.234, 3.717, 19.638], [0.911, 6.754, 16.214], [0.773, 10.472, 18.805], [1.81, 9.92, 13.106], [6.071, 0.711, 14.914], [0.392, 6.572, 12.528]]}, "structure_after_r2SCAN": {"cell_angstrom": [10.5, 10.5, 29.0], "elements": "O O O O O O Si O O O O Si O Si O O O O O O Si Si O O O Si O O Si Si O O Si O O O Si Si O O O Si O Si O Si O O O O O Si Si Si O O Si Si O Si O Si O Si O O O Si O O O Si O O O Hf O O O Hf Hf Hf O O O Hf Hf O O O O O O O O O O O Hf O O Hf O Hf O Hf O O Hf Hf O O Hf O O Hf Hf Hf O O O O O Hf Hf Hf O O O O O O Hf O O O Hf Hf O O Hf Hf O O O Ge Ho O O Ho O O O O Ho O O Ge O O O O Ge Ho Ge O", "tags": "1000110101101101010001000110101111010011010010111001100011011011001000101211222212112122121222211111122121122121211221122221211112122112111222121111111111111111111111", "positions_angstrom": [[7.769, 4.29, 16.72], [0.661, 9.747, 8.047], [6.392, 0.08, 5.783], [7.056, 6.276, 7.672], [9.388, 1.586, 11.781], [6.562, 4.356, 9.463], [3.548, 4.322, 8.294], [10.033, 2.509, 14.293], [1.014, 5.761, 5.425], [1.758, 9.452, 10.692], [5.922, 7.36, 12.773], [2.032, 4.522, 5.724], [2.548, 5.439, 11.963], [6.6, 9.399, 9.882], [0.21, 8.219, 5.929], [8.746, 2.106, 9.328], [8.786, 9.761, 6.772], [3.619, 5.199, 9.634], [6.623, 9.384, 8.197], [3.448, 2.837, 8.942], [7.683, 5.137, 8.603], [4.848, 10.097, 12.266], [4.848, 4.446, 7.325], [6.923, 8.059, 5.847], [3.56, 4.6, 5.072], [10.219, 6.339, 9.405], [5.021, 4.228, 11.666], [0.083, 6.417, 7.836], [1.738, 9.901, 9.242], [8.781, 2.547, 7.797], [6.897, 7.868, 10.336], [2.797, 3.051, 11.224], [2.8, 2.161, 12.573], [3.972, 8.948, 13.007], [0.452, 0.403, 5.669], [0.369, 3.847, 12.329], [10.4, 6.648, 6.226], [6.131, 1.59, 6.35], [0.71, 5.243, 10.08], [8.482, 7.602, 12.329], [1.228, 3.154, 5.275], [0.97, 5.21, 11.672], [7.602, 1.926, 6.909], [0.953, 1.858, 6.236], [10.261, 7.687, 10.289], [5.069, 4.354, 5.718], [8.735, 5.794, 9.597], [5.224, 9.848, 10.668], [7.08, 2.631, 11.308], [2.431, 1.623, 6.845], [10.278, 2.245, 7.29], [10.415, 2.311, 12.775], [8.158, 1.549, 10.735], [3.51, 1.493, 8.037], [5.62, 2.829, 5.398], [5.017, 1.381, 7.503], [7.093, 7.054, 11.781], [6.535, 4.149, 11.092], [8.871, 6.285, 5.74], [3.544, 4.495, 11.117], [1.311, 1.421, 12.668], [7.275, 6.494, 6.081], [7.294, 5.422, 11.682], [10.01, 7.775, 11.949], [2.263, 4.556, 7.335], [8.531, 4.134, 7.665], [7.669, 0.046, 10.385], [10.399, 9.663, 6.602], [6.222, 5.468, 5.326], [3.064, 0.186, 8.846], [10.527, 9.07, 12.632], [7.186, 9.444, 6.662], [2.3, 0.491, 18.324], [4.236, 9.662, 23.912], [7.395, 3.226, 19.559], [9.606, 7.591, 19.826], [9.472, 2.015, 21.91], [7.732, 7.222, 23.866], [7.738, 9.664, 23.915], [5.983, 3.263, 23.494], [5.909, 1.826, 19.789], [7.735, 0.604, 22.39], [9.093, 5.34, 14.559], [7.746, 0.734, 20.23], [4.234, 1.969, 23.862], [2.549, 7.402, 19.8], [4.238, 5.849, 22.389], [9.485, -0.515, 22.101], [9.464, 6.344, 18.225], [4.233, 4.412, 23.92], [0.61, 1.02, 20.106], [2.478, 2.009, 21.909], [0.738, 4.409, 23.924], [9.48, 7.263, 21.909], [5.987, -0.514, 22.097], [9.762, 3.945, 19.128], [1.847, 8.509, 17.947], [9.032, 1.3, 18.004], [2.605, 1.956, 19.744], [0.731, 6.182, 20.193], [6.535, 4.097, 14.339], [5.988, 8.514, 23.487], [5.981, 2.012, 21.906], [5.028, 7.481, 14.578], [7.733, 4.414, 23.924], [9.278, 2.16, 19.758], [5.339, 9.537, 15.477], [0.728, 1.967, 23.865], [9.482, 3.264, 23.499], [6.025, 7.44, 19.677], [5.987, 4.733, 22.105], [4.207, 0.767, 20.314], [7.735, 5.852, 22.394], [2.563, 6.069, 18.28], [4.192, 6.07, 20.302], [2.489, 8.511, 23.487], [0.739, 5.846, 22.392], [4.616, 3.834, 14.849], [3.804, 7.733, 16.352], [2.494, 7.258, 21.902], [7.728, 1.97, 23.867], [4.242, 7.22, 23.86], [9.486, 4.736, 22.112], [4.112, 4.81, 18.513], [4.235, 0.6, 22.387], [0.722, 5.046, 18.085], [7.65, 0.738, 15.587], [7.829, 6.156, 20.289], [2.056, 3.642, 18.876], [0.744, 7.217, 23.859], [5.992, 5.759, 18.484], [2.487, 4.731, 22.102], [9.486, 8.515, 23.492], [9.785, 9.339, 18.433], [0.947, 8.786, 20.235], [0.736, 9.658, 23.918], [7.929, 4.956, 18.636], [7.763, -0.476, 18.446], [4.09, 5.761, 14.419], [2.483, -0.517, 22.098], [0.734, 0.599, 22.392], [2.484, 3.262, 23.495], [6.038, 0.676, 18.183], [5.988, 7.261, 21.902], [6.38, 8.59, 17.988], [2.05, 7.763, 16.298], [8.863, 2.422, 16.129], [3.712, 0.842, 12.345], [5.018, 1.812, 14.969], [0.538, 4.75, 14.741], [4.244, 8.483, 19.479], [6.176, 0.074, 13.052], [10.723, 3.813, 16.6], [4.302, 4.062, 16.744], [4.464, 9.579, 17.534], [1.682, 8.944, 15.097], [7.811, 8.633, 19.958], [7.505, 5.268, 15.191], [6.649, 6.741, 15.47], [2.919, 3.132, 13.832], [4.419, 3.128, 19.542], [1.123, 6.278, 16.202], [0.948, 9.92, 18.84], [1.911, 9.703, 13.143], [6.117, 0.48, 14.82], [0.288, 6.407, 12.498]]}, "notes_on_the_results": {"known_limit": "Where our DFT code holds a lanthanide's 4f shell in the core, it uses pslibrary's PAW files with an added f projector. That projector was set by agreement with VASP, so a repeat in VASP isn't wholly independent. "}, "run_times": ["melt and quench of 2 cells with the learned potential PET-MAD, 64 runs (166 atoms): 2,345 to 5,804 s each on 4 vCPUs (AMD EPYC, Intel Xeon).", "r²SCAN relaxation in our DFT code, 127 runs (166 atoms): 104 to 1,293 s each on 16 vCPUs (AMD EPYC, Intel Xeon).", "HSE06 single point in our DFT code, 4 runs (166 atoms): 643 to 992 s each on 16 vCPUs (AMD EPYC)."]}